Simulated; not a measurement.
{"formula": "La2Au3Sb", "space_group": "Pmm2", "property": "relaxed structure and formation energy", "method": {"name": "r²SCAN", "program": "our DFT code", "known_error": "On alloys and other crystals with few anions or none in our tests, it missed measured formation enthalpies by 0.05 eV per atom and volumes by 1.5% on average. Its competing phases and elements may have used any of our builds. Put on one zero, their energies agreed within 0.13 meV per atom in nine of ten, but about one magnetic run in fifty ended in another state."}, "notes": ["A learned potential took the relaxation's first steps, and DFT finished it. No distortion of lower symmetry was looked for, except any that an order of spins or orbitals brings, so the crystal may be unstable against one.", "The values with spin–orbit coupling rest on a further run, with no atom moved. All the others leave it out. In our tests on six compounds, our DFT code and VASP differed by 0.01 eV per atom on average in the coupling's effect on the formation energy.", "The hull is built from a list of measured and predicted phases of these elements, in the same method. Most of those were relaxed by a learned potential and then loosely by DFT, which in a few left the potential's cell as it was.", "In our tests the cohesive energies of 22 transition metals missed by 0.4 eV per atom on average, and a compound carries its elements' errors in proportion.", "The states at the Fermi level are averaged over about 0.1 eV.", "A label such as La1 counts that element's sites, in the structure's order.", "The formation energy is relative to double hcp La, fcc Au and rhombohedral Sb.", "The relaxed crystal is itself among the listed phases, one from the Materials Project."], "structure": {"cell": {"a": 3.999, "b": 4.605, "c": 8.398}, "sites": [["La", "1a", 0, 0, 0], ["La", "1b", 0, 0.5, 0.4807], ["Au", "1c", 0.5, 0, 0.3262], ["Au", "1c", 0.5, 0, 0.6497], ["Au", "1d", 0.5, 0.5, 0.1552], ["Sb", "1d", 0.5, 0.5, 0.8247]], "relaxed_in": "r²SCAN", "before_relaxation": {"source": "a calculated one from the Materials Project", "space_group": "Pmm2", "cell": {"a": 3.983, "b": 4.66, "c": 8.468}, "sites": [["La", "1a", 0, 0, 0], ["La", "1b", 0, 0.5, 0.4818], ["Au", "1c", 0.5, 0, 0.3267], ["Au", "1c", 0.5, 0, 0.6511], ["Au", "1d", 0.5, 0.5, 0.1567], ["Sb", "1d", 0.5, 0.5, 0.8264]]}}, "values": {"formation_energy_eV_per_atom": -0.962, "energy_above_hull_meV_per_atom": 65, "cohesive_energy_eV_per_atom": 4.41, "band_gap_eV": 0.0, "states_at_fermi_level_per_eV_per_atom": 0.45, "unenhanced_sommerfeld_coefficient_mJ_per_K2_per_mol_of_atoms": 1.06, "density_g_per_cm3": 10.64, "volume_Å3_per_atom": 25.77, "magnetic_order": "none", "formation_energy_with_spin_orbit_eV_per_atom": -0.98, "band_gap_with_spin_orbit_eV": 0.0, "states_at_fermi_level_with_spin_orbit_per_eV_per_atom": 0.46, "dimensions_of_bonding": 3, "is_polar": true, "nearest_neighbours_Å": {"Au–Au": 2.71, "Au–Sb": 2.73, "La–Au": 3.31}, "neighbours": {"La1": "8 Au (4 at 3.32, 2 at 3.39 and 2 at 3.56 Å), 4 Sb at 3.39 Å and 2 La at 4.00 Å", "La2": "10 Au (4 at 3.31, 4 at 3.36 and 2 at 3.39 Å), 2 Sb at 3.51 Å and 2 La at 4.00 Å", "Au1": "3 Au (2 at 2.71 and 1 at 2.72 Å) and 6 La (4 at 3.31 and 2 at 3.39 Å)", "Au2": "1 Au at 2.72 Å, 2 Sb at 2.73 Å and 6 La (4 at 3.36 and 2 at 3.56 Å)", "Au3": "2 Au at 2.71 Å, 1 Sb at 2.78 Å and 6 La (4 at 3.32 and 2 at 3.39 Å)", "Sb": "3 Au (2 at 2.73 and 1 at 2.78 Å) and 6 La (4 at 3.39 and 2 at 3.51 Å)"}, "shortest_distances_of_other_pairs_Å": {"Sb–Sb": 4.0}, "lowest_mixture_of_other_formulas": [{"formula": "LaAu3", "space_group": "P2_1/m", "share_of_atoms": 0.667, "formation_energy_eV_per_atom": -0.774, "structure_is_from": "our own calculations"}, {"formula": "LaSb", "space_group": "Fm-3m", "share_of_atoms": 0.333, "formation_energy_eV_per_atom": -1.534, "structure_is_from": "the Materials Project"}], "energy_above_that_mixture_meV_per_atom": 65}, "notes_on_the_results": {"notes": ["Another structure of this formula, one from Alexandria in space group Fmmm, lies 29 meV per atom below the crystal. That structure has a formation energy of −0.991 eV per atom and 25.4 Å³ per atom, and is listed with 12 atoms in its primitive cell. On its own mesh of k-points, that structure's gap is zero in r²SCAN.", "No lower state came from starting with parallel or opposed spins."]}, "run_times": {"relaxation_and_ground_state": ["Our DFT code, r²SCAN single point, 13 runs: from 11 s (6 atoms, 210 k-points, light settings) to 2.1 min (12 atoms, 120 k-points, spin-polarised, light settings) on 4 vCPUs, summing to 9.1 min.", "Our DFT code, r²SCAN single point (12 atoms, 108 k-points, spin-polarised, light settings): 18 s on 16 vCPUs (AMD EPYC).", "Our DFT code, r²SCAN relaxation (6 atoms, 252 k-points, 5 steps): 31 s on 4 vCPUs (AMD EPYC).", "Our DFT code, r²SCAN single point with band energies (6 atoms, 320 k-points, bands at 254 k-points): 14 s on 16 vCPUs (AMD EPYC).", "Our DFT code, r²SCAN single point with density of states (6 atoms, 120 k-points, 960-point k-mesh for the density of states): 28 s on 4 vCPUs (AMD EPYC).", "Our DFT code, r²SCAN+SOC single point with density of states (6 atoms, 120 k-points, 960-point k-mesh for the density of states): 30 s on 16 vCPUs (AMD EPYC).", "Together these used 57 vCPU-minutes."]}}